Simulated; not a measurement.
{"formula": "BaAgNbS4", "space_group": "P2_1/m", "property": "Seebeck coefficient against doping and temperature", "of": {"carriers": "electrons"}, "method": {"name": "Boltzmann equation at a constant relaxation time, on HSE06's bands with spin–orbit coupling, as our own script fitted them to its levels and r²SCAN's", "program": "The DFT code and BoltzTraP2 26.3.1", "known_error": "In our only tests with gaps over 1 eV in r²SCAN, on three oxides and TiCoSb, whose gaps reach 2.2 eV, it fell short of all 14 measured coefficients, typically by a third. Our checks add no k-points between the lines that a note describes, so a value can occasionally be off by several times what they show, above all where many bands cross near an edge, as in a supercell."}, "notes": ["Each mass is that of one parabolic band with as many electrons and the same conductivity or Seebeck coefficient.", "The values without an axis are for grains of all orientations side by side. In so low a symmetry the axes are the conductivity's principal ones, which are found anew at each doping and temperature.", "While one sign of carrier conducts, the coefficient depends on how the relaxation time changes with energy, and not on its length. The second set of values has scattering in proportion to the density of states, which in doped crystals missed measurements by more, nearly always falling short, and sometimes had the wrong sign.", "Doping only moves the Fermi level in the static crystal's bands, which is crude at 10²¹ per cm³. Phonon drag and polarons are left out, and whether the crystal can be so doped or so heated isn't calculated.", "The remaining notes are on the crystal's structure and ground state.", "r²SCAN+rVV10 puts Cu's and Ag's filled d levels too high, so such a compound's gap is typically 0.6 to 1.1 eV too narrow, and can close."], "caution": "Some of these results are doubtful; see the notes after them.", "structure": {"cell": {"a": 6.093, "b": 7.125, "c": 8.524, "beta": 104.82}, "sites": [["Ag", "2e", 0.2096, 0.25, 0.3714], ["Ba", "2e", 0.2546, 0.25, 0.9194], ["Nb", "2e", 0.6991, 0.25, 0.3147], ["S", "2e", 0.8575, 0.25, 0.0959], ["S", "2e", 0.9565, 0.25, 0.5602], ["S", "4f", 0.4621, -0.0022, 0.2716]], "relaxed_in": "r²SCAN+rVV10", "starting_structure": "a calculated one from the Alexandria database"}, "values": {"net_doping_per_cm3": [1e+18, 1e+19, 1e+20, 1e+21], "seebeck_coefficient_microvolt_per_K": {"300 K": [-719, -521, -326, -146], "600 K": [-789, -590, -392, -195], "900 K": [-816, -618, -419, -220]}, "seebeck_coefficient_with_scattering_by_density_of_states_microvolt_per_K": {"300 K": [-644, -446, -251, -93], "600 K": [-751, -553, -356, -175], "900 K": [-804, -606, -408, -216]}, "seebeck_coefficient_by_axis_microvolt_per_K": {"best conducting": {"300 K": [-706, -508, -313, -143], "600 K": [-784, -586, -388, -193], "900 K": [-813, -614, -416, -217]}, "second": {"300 K": [-724, -526, -329, -144], "600 K": [-788, -589, -391, -193], "900 K": [-816, -617, -419, -220]}, "third": {"300 K": [-740, -542, -344, -154], "600 K": [-798, -599, -401, -202], "900 K": [-822, -623, -425, -224]}}, "conductivity_over_relaxation_time_1e18_per_ohm_m_s": {"300 K": [0.0094, 0.094, 0.94, 8.8], "600 K": [0.0077, 0.076, 0.76, 7.1], "900 K": [0.0064, 0.064, 0.63, 6.0]}, "conductivity_over_relaxation_time_by_axis_1e18_per_ohm_m_s": {"best conducting": {"300 K": [0.013, 0.13, 1.3, 11], "600 K": [0.0099, 0.099, 0.98, 9.1], "900 K": [0.0081, 0.081, 0.8, 7.5]}, "second": {"300 K": [0.0089, 0.089, 0.89, 8.6], "600 K": [0.0073, 0.073, 0.73, 6.8], "900 K": [0.006, 0.06, 0.6, 5.7]}, "third": {"300 K": [0.0063, 0.064, 0.65, 6.7], "600 K": [0.0058, 0.058, 0.58, 5.6], "900 K": [0.005, 0.05, 0.5, 4.8]}}, "fermi_level_above_the_conduction_band_bottom_eV": {"300 K": [-0.15, -0.09, -0.03, 0.05], "600 K": [-0.36, -0.24, -0.12, 0.01], "900 K": [-0.59, -0.41, -0.23, -0.04]}, "conductivity_mass_in_electron_masses": {"300 K": [3.0, 3.0, 3.0, 3.2], "600 K": [3.7, 3.7, 3.7, 3.9], "900 K": [4.4, 4.4, 4.5, 4.7]}, "seebeck_mass_in_electron_masses": {"300 K": [5.8, 5.8, 5.8, 5.9], "600 K": [4.9, 4.9, 4.9, 4.6], "900 K": [4.1, 4.1, 4.0, 3.8]}, "highest_power_factor_over_relaxation_time_1e10_W_per_m_K2_s": {"300 K": 19, "600 K": 27, "900 K": 29}, "doping_at_that_power_factor_per_cm3": {"300 K": 9e+20, "600 K": 1e+21, "900 K": 1e+21}, "seebeck_coefficient_at_that_power_factor_microvolt_per_K": {"300 K": -154, "600 K": -195, "900 K": -220}, "gap_of_these_bands_eV": 2.62}, "ground_state": {"method": "r²SCAN+rVV10", "program": "dft", "energy_above_hull_meV_per_atom": 64, "magnetic_order": "none"}, "notes_on_the_results": {"notes": ["The bands are r²SCAN's, corrected by a fit to HSE06's own levels at 36 k-points. Near the edges the fit misses a point that is left out of it by about 5 meV, on average.", "The bands have a gap of 2.62 eV, against a gap of 2.00 eV in r²SCAN with spin–orbit coupling.", "Within 0.3 eV of their bottom, the conduction bands have minima at Γ (one valley), at Γ (one valley, 0.04 eV higher), at the zone-boundary point k = (0, 0.5, 0.5) (one valley, 0.05 eV higher) and at a point near k = (0.3, 0, −0.31) (2 valleys, 0.23 eV higher). Here k is in the reciprocal axes of the conventional cell. Valleys with a barrier of under 15 meV between them count as one. Where two bands cross, the interpolation can make the crossing look like a valley.", "The sums count the calculated bands' states within 1.2 eV of the band edges, with BoltzTraP2's limit on the Fermi function's argument (fd._FD_XMAX) set to 60. For the second set, our script finds the mean squared velocity at each energy in bins of 0.005 meV, on up to eight randomly shifted k-meshes.", "BoltzTraP2 interpolated the bands from 648 k-points that symmetry leaves distinct, and misses further points near the edges by about 1 meV. The crystal's lattice planes lie up to 8.2 Å apart, so each k-point near a band edge was put on a line of 16 across the zone, at right angles to those planes. As a check, the sums were repeated with lines of half as many, and with a Fourier series that is smoother from one line to the next, each time with other random shifts. That changes the given tables of Seebeck coefficients and conductivities by 1% or less, with a coefficient's size taken as at least 86 μV/K and at most 500.", "The highest power factor is sought among the dopings of 10¹⁷ to 10²¹ per cm³ that give the coefficient the carriers' own sign, and leave the Fermi level within 0.5 eV of the gap. At 600 and 900 K it is still rising at one of those limits."]}, "run_times": {"this_property": ["r²SCAN single point (14 atoms, 24 k-points): 12 s on 4 vCPUs (AMD EPYC).", "r²SCAN single point (14 atoms, 120 k-points): 15 s on 16 vCPUs (AMD EPYC).", "r²SCAN single point with band energies (14 atoms, 24 k-points, bands at 87 k-points): 15 s on 16 vCPUs (AMD EPYC).", "r²SCAN single point with band energies, 2 runs (14 atoms, 24 k-points): 22 s (bands at 36 k-points) and 23 s (bands at 38 k-points) on 4 vCPUs (AMD EPYC).", "r²SCAN+SOC single point with band energies, 8 runs (14 atoms, 24 k-points): from 6 s (bands at 6 k-points) to 1.7 min (bands at 85 k-points) on 16 vCPUs, summing to 5.1 min.", "Gaussian-process model of a hybrid's correction to the bands, 3 runs: 2 to 3 s each on 4 vCPUs (Intel Xeon), summing to 7 s.", "HSE06+SOC single point with band energies, 2 runs (14 atoms, 12 k-points, light settings): 81 s (bands at 18 k-points) and 4.0 min (bands at 12 k-points) on 16 vCPUs (AMD EPYC).", "r²SCAN+SOC single point with band energies, 4 runs (14 atoms, 24 k-points): from 95 s to 2.1 min (both of those: bands at 87 k-points) on 16 vCPUs (Intel Xeon), summing to 7.3 min.", "BoltzTraP2, band interpolation and Boltzmann transport, 3 runs (14 atoms, 15 bands): from 18 s (648 irreducible k-points) to 26 s (380 irreducible k-points) on 4 vCPUs, summing to 67 s.", "BoltzTraP2, band interpolation and search for valleys (14 atoms, 15 bands, 305 irreducible k-points): 2 s on 4 vCPUs (Intel Xeon).", "Together these used 5.0 vCPU-hours."]}}